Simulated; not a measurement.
{"series": "Ions by the loss of H from fluoromethoxy radicals, in the gas", "what_changes": "the number of fluorines", "about": "These values are gathered from the members' own records, and the series may have further members that aren't given here. A pair of members is compared in the methods that have both. The methods disagree on it if two put it in opposite orders, each by more than any stated margin, and it's otherwise too close to tell if one is within that margin. Signs are counted likewise. A percentage is null where the mean size is within the margin. Agreement between methods doesn't show that they're right.", "quantities": [{"quantity": "the threshold at 0 K of dissociative attachment, with the electron on what is lost, in eV", "methods_and_checks": ["A threshold is the least energy that an electron has to bring for the parts at rest, with no barrier or resonance calculated, and a negative one means that the step gives out energy. Single points in PySCF, in a triple-zeta basis with diffuse functions (quadruple zeta for CCSD(T)), on ωB97X-D3(BJ) structures, with a shared spin–orbit shift and, unless the value is vertical, zero-point energy. A member may never have been made. Each ion has the lowest form that any start reached. Other isomers weren't searched for, and may lie lower. Thresholds of attachment aren't checked against measurements."], "members": [{"member": "e⁻ + OCH3 → HCHO + H⁻", "ωB97M-V": 0.18, "PBE0-D3(BJ)": 0.48, "r²SCAN-D4": 0.45, "B2GP-PLYP-D3(BJ)": 0.34, "CCSD(T)": 0.13}, {"member": "e⁻ + CH2FO → HCOF + H⁻", "ωB97M-V": -0.31, "PBE0-D3(BJ)": -0.03, "r²SCAN-D4": -0.08, "B2GP-PLYP-D3(BJ)": -0.18, "CCSD(T)": -0.36}, {"member": "e⁻ + CHF2O → COF2 + H⁻", "ωB97M-V": -0.56, "PBE0-D3(BJ)": -0.33, "r²SCAN-D4": -0.39, "B2GP-PLYP-D3(BJ)": -0.4, "CCSD(T)": -0.57}], "agreement": {"margin": 0.05, "all methods": {"on_each_member's_sign": {"agree": 2, "disagree": 0, "too_close_to_tell": 1}, "on_each_pair's_order": {"agree": 3, "disagree": 0}}, "PBE0-D3(BJ) against ωB97M-V": {"on_each_member's_sign": {"agree": 2, "disagree": 0, "too_close_to_tell": 1}, "on_each_pair's_order": {"agree": 3, "disagree": 0}, "mean_difference": 0.27, "mean_absolute_difference_as_percent_of_the_mean_size": 77.1, "mean_absolute_difference_in_changes_between_members_as_percent_of_their_mean_size": 9.5}, "r²SCAN-D4 against ωB97M-V": {"on_each_member's_sign": {"agree": 3, "disagree": 0}, "on_each_pair's_order": {"agree": 3, "disagree": 0}, "mean_difference": 0.223, "mean_absolute_difference_as_percent_of_the_mean_size": 63.8, "mean_absolute_difference_in_changes_between_members_as_percent_of_their_mean_size": 13.5}, "B2GP-PLYP-D3(BJ) against ωB97M-V": {"on_each_member's_sign": {"agree": 3, "disagree": 0}, "on_each_pair's_order": {"agree": 3, "disagree": 0}, "mean_difference": 0.15, "mean_absolute_difference_as_percent_of_the_mean_size": 42.9, "mean_absolute_difference_in_changes_between_members_as_percent_of_their_mean_size": 4.1}, "CCSD(T) against ωB97M-V": {"on_each_member's_sign": {"agree": 3, "disagree": 0}, "on_each_pair's_order": {"agree": 3, "disagree": 0}, "mean_difference": -0.0367, "mean_absolute_difference_as_percent_of_the_mean_size": 10.5, "mean_absolute_difference_in_changes_between_members_as_percent_of_their_mean_size": 5.4}}}, {"quantity": "the threshold at 0 K of dissociative ionisation, in eV", "methods_and_checks": ["A threshold is the least energy that an electron has to bring for the parts at rest, with no barrier or resonance calculated, and a negative one means that the step gives out energy. Single points in PySCF, in a triple-zeta basis with diffuse functions (quadruple zeta for CCSD(T)), on ωB97X-D3(BJ) structures, with a shared spin–orbit shift and, unless the value is vertical, zero-point energy. A member may never have been made. Each ion has the lowest form that any start reached. Other isomers weren't searched for, and may lie lower. The check that follows covers only the members that are marked as within it. On 16 measured thresholds of dissociative ionisation (of halomethanes, three hydrides and three carbonyls), ωB97M-V is off by a mean of 0.25 eV (2.1%), which passes the limit of 3% that was set beforehand, as do its trends."], "members": [{"member": "e⁻ + OCH3 → HCHO⁺ + H + 2 e⁻", "ωB97M-V": 11.69, "PBE0-D3(BJ)": 11.74, "r²SCAN-D4": 11.71, "B2GP-PLYP-D3(BJ)": 11.69, "CCSD(T)": 11.7}, {"member": "e⁻ + CH2FO → HCOF⁺ + H + 2 e⁻", "ωB97M-V": 12.65, "PBE0-D3(BJ)": 12.66, "r²SCAN-D4": 12.66, "B2GP-PLYP-D3(BJ)": 12.63, "CCSD(T)": 12.68}, {"member": "e⁻ + CHF2O → COF2⁺ + H + 2 e⁻", "ωB97M-V": 13.02, "PBE0-D3(BJ)": 12.97, "r²SCAN-D4": 12.92, "B2GP-PLYP-D3(BJ)": 13.03, "CCSD(T)": 13.1}], "agreement": {"margin": 0.05, "all methods": {"on_each_member's_sign": {"agree": 3, "disagree": 0}, "on_each_pair's_order": {"agree": 3, "disagree": 0}}, "PBE0-D3(BJ) against ωB97M-V": {"on_each_member's_sign": {"agree": 3, "disagree": 0}, "on_each_pair's_order": {"agree": 3, "disagree": 0}, "mean_difference": 0.00333, "mean_absolute_difference_as_percent_of_the_mean_size": 0.3, "mean_absolute_difference_in_changes_between_members_as_percent_of_their_mean_size": 7.5}, "r²SCAN-D4 against ωB97M-V": {"on_each_member's_sign": {"agree": 3, "disagree": 0}, "on_each_pair's_order": {"agree": 3, "disagree": 0}, "mean_difference": -0.0233, "mean_absolute_difference_as_percent_of_the_mean_size": 0.3, "mean_absolute_difference_in_changes_between_members_as_percent_of_their_mean_size": 9.0}, "B2GP-PLYP-D3(BJ) against ωB97M-V": {"on_each_member's_sign": {"agree": 3, "disagree": 0}, "on_each_pair's_order": {"agree": 3, "disagree": 0}, "mean_difference": -0.00333, "mean_absolute_difference_as_percent_of_the_mean_size": 0.1, "mean_absolute_difference_in_changes_between_members_as_percent_of_their_mean_size": 2.3}, "CCSD(T) against ωB97M-V": {"on_each_member's_sign": {"agree": 3, "disagree": 0}, "on_each_pair's_order": {"agree": 3, "disagree": 0}, "mean_difference": 0.04, "mean_absolute_difference_as_percent_of_the_mean_size": 0.3, "mean_absolute_difference_in_changes_between_members_as_percent_of_their_mean_size": 5.3}}}, {"quantity": "the threshold at 0 K of dissociative attachment, with the electron on what remains, in eV", "methods_and_checks": ["A threshold is the least energy that an electron has to bring for the parts at rest, with no barrier or resonance calculated, and a negative one means that the step gives out energy. Single points in PySCF, in a triple-zeta basis with diffuse functions (quadruple zeta for CCSD(T)), on ωB97X-D3(BJ) structures, with a shared spin–orbit shift and, unless the value is vertical, zero-point energy. A member may never have been made. Each ion has the lowest form that any start reached. Other isomers weren't searched for, and may lie lower. Thresholds of attachment aren't checked against measurements."], "members": [{"member": "e⁻ + CH2FO → HCOF⁻ + H", "ωB97M-V": 1.07, "PBE0-D3(BJ)": 1.07, "r²SCAN-D4": 1.02, "B2GP-PLYP-D3(BJ)": 0.95, "CCSD(T)": 1.03}, {"member": "e⁻ + CHF2O → COF2⁻ + H", "ωB97M-V": 0.2, "PBE0-D3(BJ)": 0.18, "r²SCAN-D4": 0.09, "B2GP-PLYP-D3(BJ)": 0.07, "CCSD(T)": 0.17}], "agreement": {"margin": 0.05, "all methods": {"on_each_member's_sign": {"agree": 2, "disagree": 0}, "on_each_pair's_order": {"agree": 1, "disagree": 0}}, "PBE0-D3(BJ) against ωB97M-V": {"on_each_member's_sign": {"agree": 2, "disagree": 0}, "on_each_pair's_order": {"agree": 1, "disagree": 0}, "mean_difference": -0.01, "mean_absolute_difference_as_percent_of_the_mean_size": 1.6, "mean_absolute_difference_in_changes_between_members_as_percent_of_their_mean_size": 2.3}, "r²SCAN-D4 against ωB97M-V": {"on_each_member's_sign": {"agree": 2, "disagree": 0}, "on_each_pair's_order": {"agree": 1, "disagree": 0}, "mean_difference": -0.08, "mean_absolute_difference_as_percent_of_the_mean_size": 12.6, "mean_absolute_difference_in_changes_between_members_as_percent_of_their_mean_size": 6.9}, "B2GP-PLYP-D3(BJ) against ωB97M-V": {"on_each_member's_sign": {"agree": 2, "disagree": 0}, "on_each_pair's_order": {"agree": 1, "disagree": 0}, "mean_difference": -0.125, "mean_absolute_difference_as_percent_of_the_mean_size": 19.7, "mean_absolute_difference_in_changes_between_members_as_percent_of_their_mean_size": 1.1}, "CCSD(T) against ωB97M-V": {"on_each_member's_sign": {"agree": 2, "disagree": 0}, "on_each_pair's_order": {"agree": 1, "disagree": 0}, "mean_difference": -0.035, "mean_absolute_difference_as_percent_of_the_mean_size": 5.5, "mean_absolute_difference_in_changes_between_members_as_percent_of_their_mean_size": 1.1}}}]}